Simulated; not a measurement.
{"formula": "Tl3MgIn3Br8", "space_group": "R-3m", "property": "spin–orbit splittings at the band edges", "method": {"name": "r²SCAN with spin–orbit coupling", "program": "dft", "known_error": "In our tests on 11 semiconductors with no atom heavier than tellurium, r²SCAN's split-off energies were typically 5% under the measured ones (in Carrier and Wei, arXiv:cond-mat/0403409), while its gaps are usually too narrow, and its spin splittings have had only one test against measurement (Sakano et al., arXiv:1205.3005)."}, "notes": ["The bands, and so the gap, were made self-consistent with spin–orbit coupling, with no atom moved.", "The crystal has an inversion, which with time reversal keeps every level twofold, so no band's spins are split.", "The remaining notes are on the crystal's structure and ground state.", "Without spin–orbit coupling, the gap in r²SCAN+rVV10 of a halide of Tl or Pb is typically about 10% too narrow.", "With spin–orbit coupling a gap in r²SCAN+rVV10 is usually too narrow, so it needn't be nearer the real one than the gap without."], "structure": {"cell": {"a": 9.197, "c": 22.575}, "sites": [["Tl", "9d", 0.5, 0, 0.5], ["Mg", "3a", 0, 0, 0], ["In", "9e", 0.5, 0, 0], ["Br", "6c", 0, 0, 0.2509], ["Br", "18h", 0.1396, 0.8604, 0.0692]], "relaxed_in": "r²SCAN+rVV10", "starting_structure": "a calculated one from the Alexandria database"}, "values": {"r²SCAN_gap_without_the_coupling_eV": 2.07, "r²SCAN_gap_with_the_coupling_eV": 1.93, "valence_top_at": "Γ", "conduction_bottom_at": "Γ", "valence_split_off_energy_eV": 0.059, "valence_spin_splitting_meV": 0, "valence_spin_splitting_coefficient_α_eV_Å": 0, "conduction_spin_splitting_meV": 0, "conduction_spin_splitting_coefficient_α_eV_Å": 0}, "ground_state": {"method": "r²SCAN+rVV10", "program": "dft", "energy_above_hull_meV_per_atom": 73, "magnetic_order": "none"}, "notes_on_the_results": {"notes": ["Without the coupling, the valence edge at Γ has three levels within 19 meV. With it, the second pair of levels there lies under 1 meV lower than the first, and the third 62 meV lower. That fits one threefold level which the crystal field has split, with a split-off energy of 59 meV, though the levels' orbitals weren't examined.", "Without the coupling, the conduction edge isn't a threefold level that lies clear of the other bands, so it gets no split-off energy."]}, "run_times": {"this_property": ["r²SCAN single point, 2 runs (15 atoms): 10 s (16 k-points) and 19 s (4×4×4 k-mesh) on 4 vCPUs (Intel Xeon).", "r²SCAN single point with band energies (15 atoms, 16 k-points, bands at 30 k-points): 9 s on 16 vCPUs (Intel Xeon).", "r²SCAN single point with band energies (15 atoms, 16 k-points, bands at 10 k-points): 9 s on 4 vCPUs (Intel Xeon).", "r²SCAN+SOC single point with band energies (15 atoms, 16 k-points, with a search for the band edges over many further k-points): 15 s on 16 vCPUs (Intel Xeon).", "Together these used 8.9 vCPU-minutes."]}}